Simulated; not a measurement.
{"formula": "Sb2Se3", "space_group": "P2_1/m", "property": "phonon spectrum", "method": {"name": "harmonic phonons by finite displacements in r²SCAN+rVV10", "program": "Our DFT code for the forces and phonopy 4.13 for the interpolation, with our own scripts for the force constants and sums", "known_error": "In our tests of r²SCAN, 11 of 136 crystals with a measured structure had an imaginary mode, and in 7 crystals whose lowest mode was at 20i to 73i cm⁻¹, VASP's lay within 9 cm⁻¹ of it."}, "notes": ["The force constants are from frozen waves at 8 distinct wavevectors, on a superlattice that is at least 7 Å across.", "The LO–TO splitting is from Born charges and ε∞ found by perturbation theory in our DFT code with r²SCAN.", "The optical frequencies at Γ are without the shift of the longitudinal modes.", "The zone's boundary is listed only where a wave doubles the cell.", "The dispersion's lines are in the reciprocal axes of the conventional cell, and run from Γ up to the wave that doubles the primitive cell. A point with * is interpolated, which is least sure for the lowest branches, and can make a real mode imaginary. At ζ = 0 the longitudinal modes have their shift for that direction. On a superlattice under 10 Å across, a low mode with * can be off by half or more, as one was in our test of HfVGe.", "A negative frequency is an imaginary one.", "Wavevectors q are in the reciprocal axes of the conventional cell.", "The values leave out spin–orbit coupling."], "caution": "Some of these results are doubtful; see the notes after them.", "values": {"has_imaginary_modes": true, "most_imaginary_frequency_cm-1": -51, "most_imaginary_at": "q = (1/2, 0, 1/2)", "highest_frequency_cm-1": 224, "optical_frequencies_at_gamma_cm-1": [-48, 34, 35, 40, 41, 58, 62, 73, 90, 95, 95, 104, 105, 115, 117, 121, 134, 137, 149, 152, 157, 176, 188, 202, 208, 209, 218], "highest_longitudinal_frequency_at_gamma_cm-1": 223, "frequencies_at_zone_boundary_cm-1": {"q = (1/2, 0, 1/2)": [-51, 16, 17, 33, 35, 38, 39, 57, 57, 64, 78, 90, 91, 94, 105, 107, 114, 115, 116, 135, 135, 148, 150, 158, 180, 187, 203, 209, 215, 221], "q = (1/2, 0, 0)": [-26, 26, 29, 36, 40, 42, 44, 45, 63, 64, 69, 82, 93, 100, 105, 108, 114, 123, 124, 135, 135, 140, 154, 160, 182, 184, 204, 207, 219, 221], "q = (0, 0, 1/2)": [-24, 13, 16, 23, 41, 42, 42, 44, 60, 65, 68, 78, 96, 100, 109, 114, 115, 122, 135, 137, 147, 152, 155, 172, 184, 187, 202, 207, 215, 215], "q = (1/2, 1/2, 0)": [-23, -23, 42, 42, 55, 55, 68, 68, 72, 72, 90, 90, 105, 105, 113, 113, 115, 115, 124, 124, 141, 141, 149, 149, 156, 156, 206, 206, 210, 210], "q = (0, 1/2, 0)": [-20, -20, 43, 43, 57, 57, 70, 70, 77, 77, 92, 92, 98, 98, 101, 101, 120, 120, 125, 125, 142, 142, 144, 144, 165, 165, 204, 204, 207, 207], "q = (1/2, 1/2, 1/2)": [-13, -13, 41, 41, 57, 57, 68, 68, 73, 73, 88, 88, 97, 97, 112, 112, 122, 122, 128, 128, 140, 140, 142, 142, 161, 161, 205, 205, 211, 211], "q = (0, 1/2, 1/2)": [-9, -9, 42, 42, 56, 56, 72, 72, 80, 80, 87, 87, 103, 103, 108, 108, 114, 114, 124, 124, 143, 143, 150, 150, 159, 159, 203, 203, 207, 207]}, "dispersion_cm-1": {"(ζ, 0, 0)": {"ζ = 0": [-48, 0, 0, 0, 34, 35, 41, 41, 62, 73, 77, 90, 95, 104, 105, 108, 115, 117, 121, 134, 137, 149, 152, 158, 176, 196, 202, 208, 209, 224], "ζ = 1/4*": [-38, 16, 24, 27, 30, 40, 41, 47, 61, 63, 82, 82, 95, 100, 107, 110, 115, 116, 124, 135, 136, 147, 153, 159, 175, 193, 203, 207, 213, 223], "ζ = 1/2": [-26, 26, 29, 36, 40, 42, 44, 45, 63, 64, 69, 82, 93, 100, 105, 108, 114, 123, 124, 135, 135, 140, 154, 160, 182, 184, 204, 207, 219, 221]}, "(0, ζ, 0)": {"ζ = 0": [0, 0, 0, 34, 35, 40, 41, 58, 62, 73, 90, 95, 95, 104, 105, 115, 117, 121, 134, 137, 149, 152, 157, 166, 176, 188, 202, 208, 209, 218], "ζ = 1/4*": [-3, 31, 46, 51, 55, 62, 67, 74, 79, 84, 92, 99, 103, 109, 112, 113, 118, 123, 123, 129, 132, 141, 147, 152, 167, 171, 202, 205, 206, 210], "ζ = 1/2": [-20, -20, 43, 43, 57, 57, 70, 70, 77, 77, 92, 92, 98, 98, 101, 101, 120, 120, 125, 125, 142, 142, 144, 144, 165, 165, 204, 204, 207, 207]}, "(0, 0, ζ)": {"ζ = 0": [-48, 0, 0, 0, 34, 35, 40, 41, 62, 73, 77, 90, 95, 104, 105, 111, 115, 121, 134, 137, 148, 149, 152, 176, 179, 188, 202, 208, 211, 218], "ζ = 1/4*": [-36, 9, 20, 22, 26, 32, 40, 48, 62, 67, 78, 81, 96, 102, 108, 113, 115, 122, 135, 137, 147, 151, 153, 174, 182, 188, 202, 207, 212, 217], "ζ = 1/2": [-24, 13, 16, 23, 41, 42, 42, 44, 60, 65, 68, 78, 96, 100, 109, 114, 115, 122, 135, 137, 147, 152, 155, 172, 184, 187, 202, 207, 215, 215]}}, "density_of_states": {"bin_width_cm-1": 20, "percent_of_modes": [2, 7, 11, 10, 11, 16, 13, 11, 4, 1, 13, 0], "percent_imaginary": 1.4}, "mean_frequency_cm-1": null, "zero_point_energy_meV_per_atom": null, "vibrational_entropy_J_per_K_mol_atoms": null, "isochoric_heat_capacity_J_per_K_mol_atoms": null}, "measured": ["Measured on Sb2Se3 (Pnma): highest zone-centre phonon 213 cm⁻¹ (at 300 K, by Raman spectroscopy, on a single crystal).", "Measured on Sb2Se3 (orthorhombic Pbnm, Pnma): highest zone-centre phonon 213.3 cm⁻¹ (single crystal, Raman spectroscopy)."], "structure": {"cell": {"a": 6.317, "b": 3.997, "c": 11.278, "beta": 97.17}, "sites": [["Sb", "2e", 0.18, 0.25, 0.1252], ["Sb", "2e", 0.2367, 0.25, 0.4706], ["Se", "2e", 0.5888, 0.25, 0.3703], ["Se", "2e", 0.7721, 0.25, 0.0504], ["Se", "2e", 0.9334, 0.25, 0.7043]], "relaxed_in": "r²SCAN+rVV10", "starting_structure": "a calculated one from the Open Quantum Materials Database"}, "ground_state": {"method": "r²SCAN+rVV10", "program": "our DFT code", "energy_above_hull_meV_per_atom": 43, "magnetic_order": "none"}, "notes_on_the_results": {"notes": ["There are imaginary modes at 8 of the 8 wavevectors that were calculated. The lowest calculated mode is 51i cm⁻¹ at q = (1/2, 0, 1/2). It has 59% of its kinetic energy on Se and 41% on Sb, and moves the atoms mostly along b. Se moves furthest. So the crystal would distort at 0 K, unless zero-point motion prevents it. Heat can make such a structure stable, which harmonic phonons can't show.", "The sums over the modes don't count as values, since they need every mode to be real. With every imaginary mode, which is 1.4% of all, taken as a real one of the same size, the sums over the zone give a mean frequency of 112 cm⁻¹, a zero-point energy of 20.8 meV per atom, and at 298 K an entropy of 44.8 and a heat capacity of 24.2 J/(K·mol of atoms).", "The remaining notes are on the crystal's structure and ground state.", "The crystal's relaxation moved far from the starting structure.", "The crystal lies 43 meV per atom above another structure of this formula, a measured one (COD 1537807) in space group Pnma, whose strongest bonds, judged by their lengths, form chains.", "In r²SCAN+rVV10, a gap as narrow as this crystal's is often half the real one, or less."]}, "run_times": {"this_property": ["Our DFT code, r²SCAN+rVV10 single point, 83 runs: from 12 s (10 atoms, 240 k-points) to 73 s (20 atoms, 120 k-points) on 16 vCPUs (AMD EPYC), summing to 66 min.", "Our DFT code, r²SCAN DFPT permittivity and Born charges with their ground state (10 atoms, 144 k-points, further k-points of its own for the field's response): 89 s on 16 vCPUs (AMD EPYC).", "phonopy, phonon spectrum and thermal properties from given force constants (10 atoms): 4 s on 4 vCPUs (AMD EPYC).", "phonopy, phonon density of states from given force constants (10 atoms): 2 s on 4 vCPUs (AMD EPYC).", "phonopy, phonon dispersion from given force constants (10 atoms): 2 s on 4 vCPUs (AMD EPYC).", "Together these used 18 vCPU-hours."]}}